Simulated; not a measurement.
{"formula": "Pa3PuN7", "space_group": "Cmcm", "property": "effective masses", "method": {"name": "r²SCAN without spin–orbit coupling or phonons, as the bare bands' conductivity masses, averaged over each edge's carriers at 300 K", "program": "The DFT code and BoltzTraP2 26.3.1"}, "notes": ["A carrier's mass is the harmonic mean over directions.", "The distance to the next band is the least at one k-point, among the states within 0.1 eV of the edge.", "The masses are averaged over magnetic domains.", "The moments are held in their order, which a real crystal may have lost at 300 K. Another order, even of nearly the same energy, can halve or double a heavy mass.", "In reality an actinide's 5f bands are much changed by spin–orbit coupling and by correlation, which are left out, so the figures for any edge that is made of them are only a rough guide.", "The remaining notes are on the crystal's structure and ground state.", "Few compounds of Pa have been made, so a missing competing phase is likelier than usual.", "A partly filled 5f shell has several states in r²SCAN, and a calculation can end in one that is up to 0.1 eV per atom above the lowest, with another gap and another ranking of the magnetic orders.", "r²SCAN puts the filled 5f levels of plutonium too high and the empty ones too low, so the real gap may be much wider than r²SCAN's.", "r²SCAN can choose the wrong magnetic order, or give one to a crystal that really has none."], "caution": "Some of these results are doubtful; see the notes after them.", "structure": {"cell": {"a": 7.571, "b": 10.735, "c": 7.608}, "sites": [["Pa", "4a", 0, 0, 0], ["Pa", "8g", 0.2341, 0.2618, 0.25], ["Pu", "4b", 0, 0.5, 0], ["N", "4c", 0, 0.1345, 0.25], ["N", "4c", 0, 0.4054, 0.25], ["N", "4c", 0, 0.8711, 0.25], ["N", "16h", 0.2194, 0.3758, 0.5241]], "relaxed_in": "r²SCAN", "starting_structure": "a calculated one from the Alexandria database"}, "values": {"electron_mass_mₑ": 2.3, "electron_masses_by_direction_mₑ": {"along c": 1.4, "along b": 2.6, "along a": 5.1}, "electron_density_of_states_mass_mₑ": 2.6, "effective_density_of_conduction_states_at_300_K_per_cm3": 1e+20, "distance_to_the_next_conduction_band_of_its_spin_eV": 0.23, "hole_mass_mₑ": 3.7, "hole_masses_by_direction_mₑ": {"along b": 2.8, "along c": 3.8, "along a": 5.5}, "hole_density_of_states_mass_mₑ": 5.5, "effective_density_of_valence_states_at_300_K_per_cm3": 3.2e+20, "distance_to_the_next_valence_band_of_its_spin_eV": 0.11}, "ground_state": {"method": "r²SCAN", "program": "dft", "energy_above_hull_meV_per_atom": 36, "magnetic_order": "antiferromagnetic"}, "notes_on_the_results": {"notes": ["The gap of these bands, 0.54 eV, is well under HSE06's, 1.70, so their edges may be other states than the real ones, or have other shapes.", "The magnetic cell is twice as large as the crystal's primitive cell. That folds the bands, so the next band can be the same one, brought from another wavevector.", "The remaining notes are on the crystal's structure and ground state.", "The ground state's moments on plutonium are the spins alone, without the orbital moments that spin–orbit coupling brings. The real moments on plutonium, and their order, may be quite different, or they may vanish.", "In its magnetic order, a distortion strains the crystal by up to 0.7% and shifts atoms by up to 0.07 Å, which is averaged out in the structure that is given.", "The ground state's band edges weren't searched for again with spin–orbit coupling, so its gap with that may be too wide."], "on_the_method": {"known_error": "We have no test on magnets or on bands as narrow as its holes', whose masses depend strongly on the functional, and whose real carriers often hop as small polarons."}}, "run_times": {"this_property": ["r²SCAN single point with band energies, 7 runs (44 atoms, 90 k-points, spin-polarised): from 5.8 min (bands at 32 k-points) to 16 min (bands at 160 k-points) on 16 vCPUs (Intel Xeon), summing to 79 min.", "BoltzTraP2, band interpolation and Boltzmann transport (44 atoms, 16 bands, 367 irreducible k-points): 4 s on 4 vCPUs (AMD EPYC).", "Together these used 21 vCPU-hours."]}}